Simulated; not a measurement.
{"formula": "YRu2P2", "space_group": "I4/mmm", "property": "surface energy and work function", "of": {"face": "(1 0 3)", "termination": "Ru, with P at 0.32 Å beneath it as cut"}, "method": {"name": "r²SCAN on a slab", "program": "dft", "known_error": "In our r²SCAN tests, work functions were 0.2 eV too low on average and up to 0.7 (37 faces of 16 crystals), and five elements' mean surface energies within 21% of measurement; compounds' are untested."}, "notes": ["The surface stress is rough: in our test on one face of a metal, it went from 0.8 to 1.9 N/m with the mesh and the thickness.", "The slab is bare and stoichiometric. A learned potential (PET-OMat) chose its cut and starting positions, from which r²SCAN relaxed it. A reconstruction may have been missed, and no other thickness was tried."], "structure": {"cell": {"a": 4.032, "c": 9.569}, "sites": [["Y", "2a", 0, 0, 0], ["Ru", "4d", 0, 0.5, 0.25], ["P", "4e", 0, 0, 0.3739]], "relaxed_in": "r²SCAN", "starting_structure": "a calculated one from the Materials Project", "slab": {"atoms": 30, "thickness_A": 15.0, "surface_cell": {"a": 4.03, "b": 7.97, "gamma": 104.7}}}, "values": {"surface_energy_J_per_m2": 1.49, "work_function_eV": 3.97, "tensile_surface_stress_averaged_over_directions_N_per_m": 1.6, "outer_atoms_move_out_from_slab_middle_A": {"Ru": -0.21}}, "ground_state": {"method": "r²SCAN", "program": "dft", "energy_above_hull_meV_per_atom": 0, "magnetic_order": "none"}, "notes_on_the_results": {"notes": ["The cut breaks 19.3 Y–Ru (3.13 Å), 12.9 Y–P (3.10 Å), 6.4 Ru–P (2.34 Å), 6.4 Ru–Ru (2.85 Å) and 3.2 P–P (2.41 Å) bonds per nm², for the two new faces together."]}, "run_times": {"this_property": ["The learned potential PET-OMat, first guess at the structure, which DFT may not use (5 atoms): 8 s on 4 vCPUs (AMD EPYC).", "The learned potential PET-OMat, screening and relaxations of candidate slabs, 3 runs (at most 112 atoms): from 33 s (1 face) to 2.0 min (13 faces) on 16 vCPUs (AMD EPYC), summing to 3.3 min.", "r²SCAN relaxation in a fixed cell, 4 runs (cell with vacuum): from 14 s (15 atoms, 81 k-points, 5 steps) to 37 s (30 atoms, 45 k-points, 5 steps) on 16 vCPUs (AMD EPYC), summing to 1.9 min.", "r²SCAN single point, 4 runs: from 12 s (5 atoms, 14×14×14 k-mesh) to 50 s (5 atoms, 2,548 k-points) on 4 vCPUs (AMD EPYC), summing to 2.4 min.", "r²SCAN single point, 4 runs: from 19 s (10 atoms, 1,372 k-points) to 52 s (30 atoms, 98 k-points, cell with vacuum) on 16 vCPUs (AMD EPYC), summing to 2.2 min.", "Together these used 2.1 vCPU-hours.", "These runs were for 4 cuts of its faces together."]}}